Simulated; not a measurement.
{"formula": "Ni2IrZn4", "space_group": "I4/mmm", "property": "barrier to an atom's migration", "of": {"atom": "Zn", "mechanism": "interstitial", "path": "the easiest"}, "method": {"name": "r²SCAN in a supercell, on paths from nudged elastic bands in the learned potential PET-MAD", "program": "The DFT code, with UPET 0.3.1 and ASE 3.30 for the paths", "known_error": ""}, "notes": ["The barrier is the least energy, above the lowest form of one isolated interstitial, at which the hops that were found join into an endless path. The energy to make the interstitial, its binding to other defects, and zero-point motion are left out.", "The supercell has 56 atoms and repeats every 10.0 Å, with the crystal's lattice held. The interstitial is neutral, since the crystal is a metal.", "The potential's own figures, the hops' lengths, the neighbours at the saddle and the size corrections come from structures that the learned potential PET-MAD relaxed and DFT didn't. The potential was trained on r²SCAN.", "Each energy has its own size correction, for the strain between the defect and its periodic copies, which the potential finds in a cell of 224 atoms.", "The search follows a limited number of forms and hops, and can miss a lower path.", "Fixed settings of the search for hops, unless a run says otherwise: BFGS relaxes the defect's forms to 0.015 eV/Å or for 150 steps, whichever comes first. Each hop is first relaxed halfway along, in up to 5 of the roomiest ways past the atoms in between. Only hops that may bear on a barrier, and a few more, get a band, by one of those ways. Another way gets one only if its middle lies below that band's top, so a lower way can be missed. A band starts with 5 to 9 images between its ends, and has springs of 1 eV/Å² and the improved tangent. FIRE moves it to 0.3 eV/Å or for 25 steps, and then, with its top image climbing and looser limits for the others, to 0.04 eV/Å or for 80 steps. A band that passes a resting place is split there. A top image that hasn't settled is then moved on its own, by BFGS. A hop is given up if its ends relax to other places, if over 0.12 eV/Å is left on its top image, or if an atom jumps over 2.2 Å between images. In a larger cell BFGS relaxes each form and saddle to 0.01 eV/Å or for 110 steps, with a saddle kept from moving along its unstable mode, or along its band if none is found. It counts as lost there if its fastest atom's distance to one of its 4 nearest neighbours changes by over 0.3 Å. Any band still running 120 minutes into the search is stopped, and so is any relaxation at 180 minutes.", "Fixed settings of the denser bands in PET-MAD: up to 12 hops that still have no saddle, and may decide the easiest path or the barrier that was asked for, get such bands from two starts, and keep the lower. Those have 7 to 35 images between their ends, whatever number the run has set, and springs of 5 eV/Å². FIRE moves them whole for up to 250 steps, and only then do their top images climb, by BFGS. They are given up 220 minutes into the search, and in this potential the search's other two limits on time are 180 minutes longer than usual.", "Fixed settings of DFT's correction of a hop: it takes up to 10 quasi-Newton steps, which start from the potential's force constants and move no atom over 0.2 Å. They end once the next is predicted to change the energy by under 0.02 eV, or 0.06 after the last that is allowed, and that change is added. A saddle whose first forces reach 0.15 eV/Å (rms) is also tested by a step off it, if any step is left.", "The values leave out spin–orbit coupling."], "caution": "Some of these results are doubtful; see the notes after them.", "structure": {"cell": {"a": 5.613, "c": 6.114}, "sites": [["Ni", "4c", 0, 0.5, 0], ["Ir", "2a", 0, 0, 0], ["Zn", "8f", 0.25, 0.25, 0.25]], "relaxed_in": "r²SCAN", "starting_structure": "a calculated one from the Alexandria database"}, "values": {"barrier_eV": 0.95, "path_crosses_the_crystal": "in all three directions", "hops_calculated_in_DFT": [{"between": "two like interstitial sites", "atoms_move_by_Å": [2.51, 2.5], "saddle_above_the_lowest_form_eV": 0.95}], "neighbours_of_the_atom_that_moves_farthest": {"at_the_limiting_saddle": "2 Ni at 2.35 Å, 1 Ir at 2.52 Å and 4 Zn at 2.55 Å", "nearest_other_atom_there": "Ir at 2.95 Å", "nearest_Ni_there_had_they_not_moved": "2.30 Å"}, "size_correction_in_the_barrier_eV": -0.09, "by_the_learned_potential_alone": {"barrier_eV": 0.9, "energies_along_the_limiting_hop_without_size_correction_eV": [0.0, 0.29, 0.78, 1.0, 0.76, 0.27, 0.0], "limiting_hop_bows_by_Å": 0.0}}, "ground_state": {"method": "r²SCAN", "program": "dft", "energy_above_hull_meV_per_atom": 37, "magnetic_order": "none"}, "notes_on_the_results": {"notes": ["As the potential relaxes it, without DFT, the interstitial is at (0.50, 0.50, 0.00), with 4 Ni at 2.66 Å, 8 Zn at 2.71 Å and 2 Ir at 2.98 Å.", "For the interstitial and the saddle, DFT's energy is that of a structure which the potential relaxed and DFT didn't, since DFT's forces on it were already small.", "On the potential's interstitial and saddle, r²SCAN found forces of 0.05 eV/Å (rms), for which the change from relaxing, under 0.02 eV, was only estimated.", "In the supercell the potential has 1.00 eV for the saddle that limits its own easiest path, and on the same structures, with no atom moved, a second potential, PET-OMat, has 1.09 eV."]}, "run_times": {"this_property": ["The learned potential PET-MAD, relaxations and nudged elastic bands for an interstitial's hops, then single points of the smaller cell in PET-OMat (57 atoms, at least 1 path, minima and saddles relaxed again with 225 atoms): 76 s on 16 vCPUs (AMD EPYC).", "The learned potential PET-MAD, finite-difference Hessian to precondition DFT's steps, 2 runs (57 atoms): 42 to 43 s each on 4 vCPUs (Intel Xeon).", "r²SCAN single point, 2 runs (57 atoms, 4×4×4 k-mesh): 43 to 73 s each on 16 vCPUs.", "Together these used 57 vCPU-minutes."]}}